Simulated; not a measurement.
{"formula": "Nb3MoCo2", "space_group": "Fmm2", "property": "electric field gradients and quadrupole couplings", "method": {"name": "r²SCAN", "program": "dft", "known_error": "In our tests on 74 crystals, 83 quadrupole couplings of various elements lay typically 10% from the measured ones, and within 25% four times in five, though small ones can be far off."}, "notes": ["The gradients are for atoms at rest. Vzz is the tensor's principal value of largest size. A coupling is the size of eQVzz/h, for the isotope's tabulated quadrupole moment Q (Stone, IAEA, INDC(NDS)-0833, 2021). A site's number counts its element's sites in the structure's order.", "The remaining notes are on the crystal's structure and ground state.", "r²SCAN puts the magnetic metals Cr, Fe and Co too low in energy beside many of their compounds, so one that has been made can seem unstable, most of all where that element is among its competing phases."], "caution": "Some of these results are doubtful; see the notes after them.", "values": {"sites": {"Nb1": {"Vzz_1e21_V_per_m2": 2.74, "asymmetry": 0.91, "Vzz_axis": "along c (towards a neighbouring Mo)", "isotope": "93Nb", "quadrupole_coupling_size_MHz": 21.2, "highest_NQR_line_MHz": 3.28}, "Nb2": {"Vzz_1e21_V_per_m2": 6.02, "asymmetry": 0.7, "Vzz_axis": "along b (towards a neighbouring Nb)", "isotope": "93Nb", "quadrupole_coupling_size_MHz": 46.6, "highest_NQR_line_MHz": 7.45}, "Mo": {"Vzz_1e21_V_per_m2": -2.44, "asymmetry": 0.63, "isotope": "95Mo", "quadrupole_coupling_size_MHz": 1.3, "highest_NQR_line_MHz": 0.366}, "Co": {"Vzz_1e21_V_per_m2": 1.17, "asymmetry": 0.76, "isotope": "59Co", "quadrupole_coupling_size_MHz": 11.9, "highest_NQR_line_MHz": 2.4}}}, "structure": {"cell": {"a": 4.931, "b": 8.579, "c": 8.501}, "sites": [["Nb", "4a", 0, 0, 0], ["Nb", "8c", 0, 0.1601, 0.3422], ["Mo", "4a", 0, 0, 0.6833], ["Co", "8b", 0.25, 0.25, 0.0929]], "relaxed_in": "r²SCAN", "starting_structure": "a calculated one, made by putting other elements into a structure from the Materials Project or the Crystallography Open Database and relaxing it with the learned potential PET-OMat"}, "ground_state": {"method": "r²SCAN", "program": "dft", "energy_above_hull_meV_per_atom": 85, "magnetic_order": "none"}, "notes_on_the_results": {"notes": ["By Löwdin's projections, Nb1's d orbitals hold 4.32 electrons, and dxy + dx²−y² − (dxz + dyz)/2 − dz² is −0.04, with z along the axis of Vzz; Nb2's d orbitals hold 4.35 electrons, and dxy + dx²−y² − (dxz + dyz)/2 − dz² is −0.03, with z along the axis of Vzz. These counts move charge from anions to cations, so they compare only between sites with like neighbours, and to about 0.03 electron. A positive imbalance makes Vzz more positive, but uneven p orbitals, which aren't counted, often outweigh it.", "At Mo and Co, a coarser mesh of k-points may change the gradient by up to a quarter, or by 0.04 × 10²¹ V/m² where it is small.", "Where the asymmetry is near 1, Vzz's sign and axis say little."]}, "run_times": {"this_property": ["r²SCAN single point with electric field gradients (6 atoms, 17×17×17 k-mesh): 31 s on 16 vCPUs (AMD EPYC).", "r²SCAN single point with electric field gradients (6 atoms, 13×13×13 k-mesh): 48 s on 4 vCPUs (AMD EPYC).", "r²SCAN single point (6 atoms, 10×10×10 k-mesh): 41 s on 4 vCPUs (AMD EPYC).", "Together these used 14 vCPU-minutes."]}}